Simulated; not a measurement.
{"formula": "SiP2Se6", "space_group": "R3", "property": "one free layer's structure and bands, and the energy to peel it off the crystal", "method": {"name": "r²SCAN+rVV10, with HSE06 for the gap that is marked so", "program": "dft", "known_error": "In our tests its exfoliation energies lay within the wide scatter of measurements for three crystals and 35% under the one measurement for a fourth, the gaps of 11 monolayers were on average a fifth narrower than tunnelling spectra give on a substrate (which itself narrows them), and the ionisation energies of three dichalcogenides were within 0.15 eV of the usual values on a substrate, so that with the narrow gaps their affinities came out 0.4 to 0.6 eV too large, while wide-gap BN's ionisation energy was 1.5 eV too small. Those tests were all without HSE06."}, "notes": ["The layer's values leave out spin–orbit coupling.", "The shortest contact between the crystal's layers is Se–Se.", "The layer was relaxed with about 14 Å of vacuum between its images, keeping its symmetry, and wasn't tested for distortions or unstable vibrations. Its cell is converged to about 0.3% by its stress, with any steps made between relaxations in fixed cells.", "The space group and the ground state are the bulk crystal's, as are the sizes of the errors in the later notes, though their warnings about the method hold for the layer too.", "The remaining notes are on the crystal's structure and ground state.", "The gap in r²SCAN+rVV10 is typically 20 to 30% too narrow, by our tests."], "caution": "Some of these results are doubtful; see the notes after them.", "structure": {"free_layer": {"layer_group_in_its_standard_setting": "p312", "cell": {"a": 6.205, "b": 6.205, "gamma": 120.0}, "columns": ["element", "x", "y", "height_Å"], "atoms": [["Si", 0.0, 0.0, 0.0], ["P", 0.3333, 0.6667, -1.091], ["P", 0.3333, 0.6667, 1.091], ["Se", 0.0082, 0.704, -1.634], ["Se", 0.296, 0.3042, -1.634], ["Se", 0.6958, 0.9918, -1.634], ["Se", 0.0082, 0.3042, 1.634], ["Se", 0.296, 0.9918, 1.634], ["Se", 0.6958, 0.704, 1.634]], "relaxed_in": "r²SCAN+rVV10"}, "bulk_crystal": {"cell": {"a": 6.192, "c": 19.781}, "sites": [["Si", "3a", 0, 0, 0], ["P", "3a", 0, 0, 0.2768], ["P", "3a", 0, 0, 0.3874], ["Se", "9b", 0.0062, 0.3055, 0.0821], ["Se", "9b", 0.0055, 0.703, 0.9169]], "relaxed_in": "r²SCAN+rVV10", "starting_structure": "a calculated one from the Alexandria database"}}, "values": {"exfoliation_energy_meV_per_Å2": 17.3, "exfoliation_energy_meV_per_atom": 64, "layer_band_gap_eV": 1.64, "layer_gap_is_direct": null, "layer_least_direct_gap_eV": 1.74, "layer_least_direct_gap_at": "Γ", "layer_band_gap_hse06_eV": 2.15, "layer_ionisation_energy_eV": 6.01, "layer_electron_affinity_eV": 4.37, "layer_magnetic_order": "none", "layer_thickness_between_outermost_nuclei_Å": 3.27, "layer_strain_when_freed_percent": 0.2, "layer_spacing_in_the_crystal_Å": 6.59, "shortest_contact_between_layers_Å": 3.83}, "ground_state": {"method": "r²SCAN+rVV10", "program": "dft", "energy_above_hull_meV_per_atom": 12, "magnetic_order": "none"}, "notes_on_the_results": {"notes": ["The layer's gap comes out indirect, with its valence top at K and its conduction bottom at Γ, but by under 0.1 eV, too little for the method to settle.", "In HSE06, by the DFT code, at the same positions and without spin–orbit coupling, the layer's gap is 2.15 eV, direct or nearly so. The crystal's gap in HSE06 is 1.78 eV."]}, "run_times": {"this_property": ["r²SCAN+rVV10 single point, 9 runs (9 atoms): from 9 s (16 k-points, cell with vacuum) to 24 s (80 k-points) on 4 vCPUs (AMD EPYC), summing to 2.5 min.", "r²SCAN+rVV10 relaxation in a fixed cell, 3 runs (9 atoms, 16 k-points, cell with vacuum): from 15 s to 16 s (both of those: 5 steps) on 4 vCPUs (AMD EPYC), summing to 47 s.", "r²SCAN+rVV10 single point with band energies (9 atoms, 16 k-points, bands at 18 k-points, cell with vacuum): 20 s on 4 vCPUs (AMD EPYC).", "r²SCAN+rVV10 single point with band energies (9 atoms, 16 k-points, bands at 40 k-points, cell with vacuum): 21 s on 16 vCPUs (AMD EPYC).", "HSE06 single point with band energies (9 atoms, 32 k-points, bands at 6 k-points, cell with vacuum): 49 s on 32 vCPUs (AMD EPYC).", "HSE06 single point with band energies (9 atoms, 81 k-points, bands at 4 k-points): 39 s on 16 vCPUs (AMD EPYC).", "Together these used 57 vCPU-minutes."]}}